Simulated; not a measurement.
{"formula": "BiGaRuO6", "space_group": "P4_2nm", "property": "a calculation that gave no result", "of": {"calculation": "magnetocrystalline anisotropy", "settings": {"functional": "r2SCAN", "self-consistent": false}}, "method": {"name": "magnetocrystalline anisotropy, for the crystal as relaxed in r²SCAN", "program": "dft"}, "notes": ["The remaining notes are on the crystal's structure and ground state.", "The magnetic orders were compared without spin–orbit coupling, which is strong on Ru, and can change which is lowest.", "r²SCAN can choose the wrong magnetic order, or give one to a crystal that really has none."], "caution": "The crystal's structure or ground state is in some doubt; see the notes after the results.", "structure": {"cell": {"a": 4.68, "c": 9.48}, "sites": [["Bi", "2a", 0, 0, 0], ["Ga", "2a", 0, 0, 0.3314], ["Ru", "2a", 0, 0, 0.6664], ["O", "4c", 0.1785, 0.1785, 0.498], ["O", "4c", 0.1974, 0.1974, 0.8185], ["O", "4c", 0.2023, 0.2023, 0.1757]], "relaxed_in": "r²SCAN", "starting_structure": "a calculated one from the Alexandria database"}, "ground_state": {"method": "r²SCAN", "program": "dft", "energy_above_hull_meV_per_atom": 42, "magnetic_order": "antiferromagnetic"}, "notes_on_the_results": {"notes": ["The anisotropy is not settled, since the spins' response to spin–orbit coupling could not be solved in second variation. Self-consistent runs, which don't need that response, weren't made.", "The remaining notes are on the crystal's structure and ground state.", "The ground state's band edges weren't searched for again with spin–orbit coupling, so its gap with that may be too wide.", "Without a U, the gap in r²SCAN of a compound with moments on an open d shell can be several times too narrow."]}, "run_times": {"this_calculation": ["r²SCAN single point with force-theorem magnetic anisotropy, stopped by an error (36 atoms, 32 k-points, spin-polarised): 76 s on 16 vCPUs (AMD EPYC).", "r²SCAN single point (36 atoms, 32 k-points, spin-polarised): 60 s on 4 vCPUs (AMD EPYC).", "pymatgen, Ewald sums of magnetic dipoles: 1 s on 4 vCPUs (AMD EPYC).", "Together these used 24 vCPU-minutes."]}}